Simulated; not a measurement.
{"property": "energy of a planar fault", "host": "GaAs", "host_structure": "zinc-blende", "fault": "coherent twin boundary on (1 1 1)", "condition": "−3% of normal strain", "series": ["The coherent twin boundary on (1 1 1) in zinc-blende GaAs, by normal strain"], "definition": "The energy is the excess over the perfect crystal, for each unit of the fault's area. The twin is a rotated one, which keeps the crystal's polarity. The strain lies along the normal, with the plane's lattice held. Every functional's energy is at r²SCAN's constant normal stress, and counts the work done against that, which is most of the strain's effect, so their agreement on it says little.", "method": "r²SCAN, with plane waves and PAW, in a periodic cell of 44 atoms with no vacuum, and two boundaries in its 70 Å. The stacking defines the structure, so none was searched for. The atoms and the cell relaxed along the normal, keeping the threefold symmetry. The plane waves faded out smoothly about a cutoff of 390 eV, with Gaussian smearing of 0.01 eV, and energies are taken to zero width. It was relaxed on 7×7×1 k-points, and its energy is on 12×12×1. The DFT code's search for lower electronic states ran on each final structure, and included magnetic ones. HSE06, PBEsol and LDA repeated it as single points on r²SCAN's structures, at 300, 300 and 300 eV. The structures were scaled by 0.999 for PBEsol and 0.989 for LDA, which brings the pure host to that functional's own volume. HSE06 took the coarser mesh, and its energies add r²SCAN's change from that to the finer one. TASK gave band edges alone. There is no spin–orbit coupling, and no vibration or temperature. Neighbours are listed out to 2.99 Å, or to 1.22 times the nearest one's distance if that is more.", "known_errors": "Against measured intrinsic, I2 and single Shockley faults in 20 semiconductors, the median error was 10% (6 mJ/m²) in r²SCAN, 11% in HSE06, 18% in PBEsol and 29% in LDA. r²SCAN missed by a factor of 1.7 to 4.6 in ZnO, where it was low, and in GaN, InN, BeO, ZnS and ZnSe, where it was high. Other stackings' energies weren't checked. Cells half as long again moved 14 faults' energies by 1.2 mJ/m² (0.5%) on average, and at most by 9 (2.5%). The effect of strain or of carriers hasn't been checked against measurements.", "fault_energy_mJ_per_m2": {"r2SCAN": 34.8, "HSE06": 29.2, "PBEsol": 31.0, "LDA": 32.2}, "agreement": "The methods agree on the sign. They span 5.6, or 18% of their mean size.", "band_edges": {"about": "These are one-electron levels of the repeated cell, with no exciton. Each shift is from the perfect crystal's edge, aligned by the atoms' potentials midway between faults, and a narrowing over the gap means that the bands overlap. r²SCAN looked for the edges at the crystal's valleys and along lines of the plane's zone, and the other functionals took its best k-points, which are in the cell's first two reciprocal vectors. A share is a level's within 4 Å of a fault's middle, where 18% of the atoms lie. A level that the fault binds weakly or repels depends on the faults' spacing, and on the field that their steps of potential leave between them. A shift away from the gap comes from the repetition, and a lone fault has none. Against 12 measured falls of an exciton's energy at stacking faults, HSE06's narrowing had a median error of 23% (0.03 eV). It was within 15% for six of seven faults in 4H-SiC and 78% too large for the (4,1) fault, and 31 to 52% too small in GaN, ZnO and GaAs. Other boundaries' levels weren't checked. Cells half as long again moved five narrowings by 0.02 eV (14%) on average, and more than doubled 3C-SiC's, which is polar.", "HSE06": {"perfect_gap_eV": 1.356, "narrowing_eV": 0.05, "last_filled_level": {"shift_eV": -0.005, "share_near_a_fault": 0.18, "k_in_the_plane": [0.0, 0.0]}, "first_empty_level": {"shift_eV": -0.055, "share_near_a_fault": 0.56, "k_in_the_plane": [0.0, 0.0]}}, "r2SCAN": {"perfect_gap_eV": 0.97, "narrowing_eV": 0.043, "last_filled_level": {"shift_eV": -0.005, "share_near_a_fault": 0.18, "k_in_the_plane": [0.0, 0.0]}, "first_empty_level": {"shift_eV": -0.048, "share_near_a_fault": 0.54, "k_in_the_plane": [0.0, 0.0]}}, "TASK": {"perfect_gap_eV": 1.524, "narrowing_eV": 0.05, "last_filled_level": {"shift_eV": -0.006, "share_near_a_fault": 0.18, "k_in_the_plane": [0.0, 0.0]}, "first_empty_level": {"shift_eV": -0.055, "share_near_a_fault": 0.58, "k_in_the_plane": [0.0, 0.0]}}, "agreement_on_the_narrowing": "The methods agree on the sign. They span 0.007, or 15% of their mean size."}, "rise_in_an_electron's_potential_energy_across_the_fault_towards_the_cation_face_eV": {"r2SCAN": 0.0, "HSE06": 0.002, "PBEsol": 0.001, "LDA": -0.002}, "at_the_fault_r2SCAN": {"energy_for_each_cell_of_the_plane_meV": 30.2, "area_of_that_cell_ang2": 13.91, "on_the_coarser_mesh_mJ_per_m2": 34.8, "expansion_along_the_normal_ang": 0.023, "layers_by_cubic_or_hexagonal_stacking": "ccccchcccccccccchccccc", "nearest_inequivalent_atoms": [{"element": "As", "height_ang": -5.16, "stacking": "cubic", "neighbours_ang": "1 Ga at 2.410, 3 Ga at 2.437", "bader_charge_e": -0.78}, {"element": "Ga", "height_ang": -4.39, "stacking": "cubic", "neighbours_ang": "1 As at 2.409, 3 As at 2.437", "bader_charge_e": 0.78}, {"element": "As", "height_ang": -1.99, "stacking": "cubic", "neighbours_ang": "1 Ga at 2.409, 3 Ga at 2.440", "bader_charge_e": -0.78}, {"element": "Ga", "height_ang": -1.21, "stacking": "hexagonal", "neighbours_ang": "1 As at 2.424, 3 As at 2.440", "bader_charge_e": 0.78}, {"element": "As", "height_ang": 1.21, "stacking": "hexagonal", "neighbours_ang": "1 Ga at 2.424, 3 Ga at 2.438", "bader_charge_e": -0.78}, {"element": "Ga", "height_ang": 1.98, "stacking": "cubic", "neighbours_ang": "1 As at 2.408, 3 As at 2.438", "bader_charge_e": 0.78}, {"element": "As", "height_ang": 4.39, "stacking": "cubic", "neighbours_ang": "1 Ga at 2.408, 3 Ga at 2.437", "bader_charge_e": -0.78}, {"element": "Ga", "height_ang": 5.15, "stacking": "cubic", "neighbours_ang": "1 As at 2.410, 3 As at 2.437", "bader_charge_e": 0.78}]}, "perfect_crystal_r2SCAN": {"space_group": "F-43m (216)", "unstrained_cell_to_which_the_indices_refer": {"a_ang": 5.668, "b_ang": 5.668, "c_ang": 5.668, "alpha": 90.0, "beta": 90.0, "gamma": 90.0}, "bulk_modulus_at_fixed_shape_and_sites_GPa": 72, "unstrained_gap_eV": 0.96, "stress_xx_yy_zz_GPa_tension_positive": [-1.1, -1.1, -4.9], "atoms": [{"element": "As", "neighbours_ang": "1 Ga at 2.410, 3 Ga at 2.437", "bader_charge_e": -0.78}, {"element": "Ga", "neighbours_ang": "1 As at 2.410, 3 As at 2.437", "bader_charge_e": 0.78}]}, "structure_r2SCAN": {"space_group": "P6_3mc (186)", "cell_ang": [[4.008, 0.0, 0.0], [2.004, 3.471, 0.0], [0.0, 0.0, 69.879]], "atoms_ang": ["Ga 0.000 0.000 -0.023", "As 0.000 0.000 2.387", "Ga 4.008 2.314 3.151", "As 4.008 2.314 5.561", "Ga 2.004 1.157 6.325", "As 2.004 1.157 8.736", "Ga 0.000 0.000 9.500", "As 0.000 0.000 11.910", "Ga 4.008 2.314 12.673", "As 4.008 2.314 15.082", "Ga 2.004 1.157 15.855", "As 2.004 1.157 18.279", "Ga 4.008 2.314 19.048", "As 4.008 2.314 21.456", "Ga 0.000 0.000 22.220", "As 0.000 0.000 24.630", "Ga 2.004 1.157 25.394", "As 2.004 1.157 27.804", "Ga 4.008 2.314 28.568", "As 4.008 2.314 30.978", "Ga 0.000 0.000 31.742", "As 0.000 0.000 34.153", "Ga 2.004 1.157 34.917", "As 2.004 1.157 37.327", "Ga 4.008 2.314 38.091", "As 4.008 2.314 40.501", "Ga 0.000 0.000 41.265", "As 0.000 0.000 43.675", "Ga 2.004 1.157 44.439", "As 2.004 1.157 46.849", "Ga 4.008 2.314 47.613", "As 4.008 2.314 50.021", "Ga 0.000 0.000 50.795", "As 0.000 0.000 53.219", "Ga 4.008 2.314 53.988", "As 4.008 2.314 56.396", "Ga 2.004 1.157 57.160", "As 2.004 1.157 59.570", "Ga 0.000 0.000 60.334", "As 0.000 0.000 62.744", "Ga 4.008 2.314 63.508", "As 4.008 2.314 65.918", "Ga 2.004 1.157 66.682", "As 2.004 1.157 69.092"]}, "run_times": ["r²SCAN relaxation of the perfect crystal, in the DFT code (2 atoms): 9 s on 8 vCPUs (AMD EPYC).", "r²SCAN relaxation of a fault, with single points of it and of the perfect crystal, in the DFT code (44 atoms): 262 s on 16 vCPUs (AMD EPYC).", "HSE06 single points on r²SCAN's structures, in the DFT code (44 atoms): 38 s on one H200.", "PBEsol search for the perfect crystal's volume, in the DFT code (2 atoms): 3 s on 8 vCPUs (AMD EPYC).", "PBEsol single points on r²SCAN's structures, in the DFT code (44 atoms): 165 s on 16 vCPUs (AMD EPYC).", "LDA search for the perfect crystal's volume, in the DFT code (2 atoms): 4 s on 8 vCPUs (AMD EPYC).", "LDA single points on r²SCAN's structures, in the DFT code (44 atoms): 196 s on 16 vCPUs (AMD EPYC).", "TASK single points on r²SCAN's structures, in the DFT code (44 atoms): 173 s on 32 vCPUs (AMD EPYC)."]}